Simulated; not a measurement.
{"formula": "CsLiPb2Br6", "space_group": "R3", "property": "band gap", "method": {"name": "HSE06, without phonons or spin–orbit coupling, but for the values that name the coupling", "program": "dft", "known_error": "In our tests on 56 compounds of Tl, Pb or Bi, HSE06 without spin–orbit coupling missed the measured gap by 0.5 eV on average, and was usually too wide."}, "notes": ["HSE06's band edges were sought on its k-mesh, at points where the ground state's bands lie at or near their edges, and where its own levels pointed to a narrower gap. So a place that symmetry doesn't fix is usually taken from those bands, and is only rough.", "The change that spin–orbit coupling makes to the gap is from HSE06 made self-consistent with it.", "If this is a halide perovskite, its gap with the coupling is far too narrow: in our tests by 0.5 eV with germanium, and in static cubic cells by 1.1 to 2.1 with tin and 1.5 with lead.", "Coordinates of k are in the reciprocal axes of the conventional cell."], "structure": {"cell": {"a": 7.672, "c": 20.8}, "sites": [["Cs", "3a", 0, 0, 0], ["Li", "3a", 0, 0, 0.4533], ["Pb", "3a", 0, 0, 0.264], ["Pb", "3a", 0, 0, 0.7861], ["Br", "9b", 0.0014, 0.319, 0.5299], ["Br", "9b", 0.0177, 0.5669, 0.0357]], "relaxed_in": "r²SCAN+rVV10", "starting_structure": "a calculated one from the Alexandria database"}, "values": {"band_gap_eV": 3.36, "gap_type": "indirect", "valence_top_at": "Γ", "conduction_bottom_at": "near k = (0.14, −0.13, 0.62)", "least_direct_gap_eV": 3.4, "least_direct_gap_at": "Γ", "band_gap_with_spin_orbit_eV": 2.3, "least_direct_gap_with_spin_orbit_eV": 2.42}, "ground_state": {"method": "r²SCAN+rVV10", "program": "dft", "energy_above_hull_meV_per_atom": 85, "band_gap_eV": 3.01, "band_gap_with_spin_orbit_eV": 1.97, "magnetic_order": "none"}, "notes_on_the_results": {"notes": ["At their nearest, the two edges' k-points lie 0.23 Å⁻¹ apart."]}, "run_times": {"this_property": ["HSE06 single point with band energies, 2 runs (10 atoms, 16 k-points): 9 s (bands at 3 k-points) and 19 s (bands at 1 k-point) on 16 vCPUs.", "HSE06+SOC single point with band energies (10 atoms, 16 k-points, bands at 3 k-points): 76 s on 16 vCPUs (AMD EPYC).", "Together these used 28 vCPU-minutes."]}}